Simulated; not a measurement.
{"formula": "Ba2WO3F4", "space_group": "Cc", "property": "Raman spectrum", "method": {"name": "harmonic modes at Γ, from force constants, Born charges and Raman tensors by perturbation theory in r²SCAN, with Placzek's formula for a powder's areas at 532 nm and 300 K, off resonance", "program": "The DFT code, with our own scripts for the modes, their symmetries and their areas", "known_error": "In our tests on 40 insulators, half of 110 measured Raman lines were met within 1.4%, and nine in ten within 7%; the line of largest area was the one that is measured strongest in 8 of 10 crystals (whose spectra we took from memory), and no efficiency was set against a measured one."}, "notes": ["Strongest means of largest area. Widths aren't calculated, and a narrow line may stand taller.", "Only a few kinds of bond are examined in naming a mode's motion, so it may also stretch others.", "Polar modes are given at their transverse frequencies, with only the Raman area that is scattered within about 15 cm⁻¹ of those. Their longitudinal and oblique waves scatter at other frequencies, and are left out of the lines, the total and the shares.", "Stability away from Γ wasn't calculated.", "The values leave out spin–orbit coupling.", "The remaining notes are on the crystal's structure and ground state.", "In a wide-gap oxide of Ti, V, Nb, Ta, Mo or W, the gap in r²SCAN is typically 0 to 15% below the measured edge of absorption, by our tests.", "With spin–orbit coupling a gap in r²SCAN is usually too narrow, so it needn't be nearer the real one than the gap without."], "values": {"lines_allowed_by_symmetry": 57, "strongest_line_cm-1": 937, "strongest_line_percent_of_area": 34, "strongest_line_efficiency_1e-9_per_cm_per_sr": 150, "total_efficiency_1e-9_per_cm_per_sr": 440, "lines": [{"frequency_cm-1": 58, "symmetry": "A′", "area_percent_of_strongest": 3, "kinetic_energy_and_motion": "Ba 49%, W 32%"}, {"frequency_cm-1": 67, "symmetry": "A″", "area_percent_of_strongest": 2, "kinetic_energy_and_motion": "Ba 66%, F 18%"}, {"frequency_cm-1": 75, "symmetry": "A′", "area_percent_of_strongest": 7, "kinetic_energy_and_motion": "Ba 86%"}, {"frequency_cm-1": 78, "symmetry": "A″", "area_percent_of_strongest": 1, "kinetic_energy_and_motion": "Ba 83%"}, {"frequency_cm-1": 78, "symmetry": "A′", "area_percent_of_strongest": 2, "kinetic_energy_and_motion": "Ba 62%, W 25%"}, {"frequency_cm-1": 88, "symmetry": "A″", "area_percent_of_strongest": 1, "kinetic_energy_and_motion": "Ba 81%"}, {"frequency_cm-1": 89, "symmetry": "A″", "area_percent_of_strongest": 2, "kinetic_energy_and_motion": "Ba 36%, F 25%, O 23%"}, {"frequency_cm-1": 92, "symmetry": "A′", "area_percent_of_strongest": 4, "kinetic_energy_and_motion": "Ba 78%, W 18%"}, {"frequency_cm-1": 94, "symmetry": "A′", "area_percent_of_strongest": 7, "kinetic_energy_and_motion": "Ba 56%, F 25%, W 16%"}, {"frequency_cm-1": 101, "symmetry": "A″", "area_percent_of_strongest": 3, "kinetic_energy_and_motion": "Ba 73%"}, {"frequency_cm-1": 108, "symmetry": "A″", "area_percent_of_strongest": 3, "kinetic_energy_and_motion": "F 50%, Ba 31%"}, {"frequency_cm-1": 119, "symmetry": "A″", "area_percent_of_strongest": 1, "kinetic_energy_and_motion": "Ba 47%, O 30%, F 17%"}, {"frequency_cm-1": 125, "symmetry": "A″", "area_percent_of_strongest": "<1", "kinetic_energy_and_motion": "W 35%, Ba 34%, O 21%"}, {"frequency_cm-1": 125, "symmetry": "A′", "area_percent_of_strongest": 2, "kinetic_energy_and_motion": "W 44%, Ba 21%, F 18%"}, {"frequency_cm-1": 129, "symmetry": "A′", "area_percent_of_strongest": "<1", "kinetic_energy_and_motion": "Ba 69%, F 24%"}, {"frequency_cm-1": 134, "symmetry": "A′", "area_percent_of_strongest": "<1", "kinetic_energy_and_motion": "Ba 45%, F 35%"}, {"frequency_cm-1": 139, "symmetry": "A″", "area_percent_of_strongest": 4, "kinetic_energy_and_motion": "Ba 75%"}, {"frequency_cm-1": 149, "symmetry": "A″", "area_percent_of_strongest": "<1", "kinetic_energy_and_motion": "F 95%"}, {"frequency_cm-1": 152, "symmetry": "A′", "area_percent_of_strongest": 1, "kinetic_energy_and_motion": "F 83%"}, {"frequency_cm-1": 164, "symmetry": "A″", "area_percent_of_strongest": 2, "kinetic_energy_and_motion": "F 72%"}, {"frequency_cm-1": 165, "symmetry": "A′", "area_percent_of_strongest": 6, "kinetic_energy_and_motion": "F 84%"}, {"frequency_cm-1": 172, "symmetry": "A′", "area_percent_of_strongest": 4, "kinetic_energy_and_motion": "F 89%"}, {"frequency_cm-1": 182, "symmetry": "A″", "area_percent_of_strongest": 1, "kinetic_energy_and_motion": "F 76%"}, {"frequency_cm-1": 187, "symmetry": "A′", "area_percent_of_strongest": 4, "kinetic_energy_and_motion": "F 67%, O 23%"}, {"frequency_cm-1": 192, "symmetry": "A″", "area_percent_of_strongest": 3, "kinetic_energy_and_motion": "F 60%, W 27%"}, {"frequency_cm-1": 195, "symmetry": "A′", "area_percent_of_strongest": 1, "kinetic_energy_and_motion": "F 67%, O 30%"}, {"frequency_cm-1": 207, "symmetry": "A″", "area_percent_of_strongest": 2, "kinetic_energy_and_motion": "F 78%"}, {"frequency_cm-1": 207, "symmetry": "A′", "area_percent_of_strongest": 3, "kinetic_energy_and_motion": "F 79%, O 17%"}, {"frequency_cm-1": 213, "symmetry": "A″", "area_percent_of_strongest": 2, "kinetic_energy_and_motion": "F 87%"}, {"frequency_cm-1": 215, "symmetry": "A′", "area_percent_of_strongest": 6, "kinetic_energy_and_motion": "F 60%, O 32%"}, {"frequency_cm-1": 229, "symmetry": "A′", "area_percent_of_strongest": 2, "kinetic_energy_and_motion": "F 55%, O 44%"}, {"frequency_cm-1": 229, "symmetry": "A″", "area_percent_of_strongest": "<1", "kinetic_energy_and_motion": "F 83%"}, {"frequency_cm-1": 239, "symmetry": "A′", "area_percent_of_strongest": 1, "kinetic_energy_and_motion": "F 79%"}, {"frequency_cm-1": 248, "symmetry": "A″", "area_percent_of_strongest": 5, "kinetic_energy_and_motion": "F 58%, O 31%"}, {"frequency_cm-1": 253, "symmetry": "A′", "area_percent_of_strongest": 15, "kinetic_energy_and_motion": "O 62%, F 33%"}, {"frequency_cm-1": 260, "symmetry": "A″", "area_percent_of_strongest": 6, "kinetic_energy_and_motion": "F 68%, O 25%"}, {"frequency_cm-1": 265, "symmetry": "A″", "area_percent_of_strongest": 3, "kinetic_energy_and_motion": "F 46%, O 42%"}, {"frequency_cm-1": 266, "symmetry": "A′", "area_percent_of_strongest": 16, "kinetic_energy_and_motion": "O 53%, F 43%"}, {"frequency_cm-1": 305, "symmetry": "A′", "area_percent_of_strongest": "<1", "kinetic_energy_and_motion": "F 79%, O 16%"}, {"frequency_cm-1": 327, "symmetry": "A″", "area_percent_of_strongest": 3, "kinetic_energy_and_motion": "F 91%"}, {"frequency_cm-1": 331, "symmetry": "A″", "area_percent_of_strongest": 1, "kinetic_energy_and_motion": "O 72%, W 15%"}, {"frequency_cm-1": 332, "symmetry": "A′", "area_percent_of_strongest": 2, "kinetic_energy_and_motion": "F 53%, O 36%"}, {"frequency_cm-1": 381, "symmetry": "A″", "area_percent_of_strongest": 2, "kinetic_energy_and_motion": "F 80%, O 16%"}, {"frequency_cm-1": 393, "symmetry": "A′", "area_percent_of_strongest": 13, "kinetic_energy_and_motion": "O 90%"}, {"frequency_cm-1": 395, "symmetry": "A″", "area_percent_of_strongest": 4, "kinetic_energy_and_motion": "O 52%, F 36%"}, {"frequency_cm-1": 403, "symmetry": "A′", "area_percent_of_strongest": 2, "kinetic_energy_and_motion": "F 63%, O 36%"}, {"frequency_cm-1": 409, "symmetry": "A″", "area_percent_of_strongest": 3, "kinetic_energy_and_motion": "O 82%"}, {"frequency_cm-1": 428, "symmetry": "A″", "area_percent_of_strongest": "<1", "kinetic_energy_and_motion": "F 65%, O 28%"}, {"frequency_cm-1": 440, "symmetry": "A′", "area_percent_of_strongest": 3, "kinetic_energy_and_motion": "F 79%"}, {"frequency_cm-1": 464, "symmetry": "A′", "area_percent_of_strongest": 2, "kinetic_energy_and_motion": "O 78%, F 18%"}, {"frequency_cm-1": 464, "symmetry": "A″", "area_percent_of_strongest": 5, "kinetic_energy_and_motion": "O 70%, W 15%"}, {"frequency_cm-1": 648, "symmetry": "A′", "area_percent_of_strongest": 10, "kinetic_energy_and_motion": "O 95%; stretches W–O"}, {"frequency_cm-1": 816, "symmetry": "A″", "area_percent_of_strongest": 2, "kinetic_energy_and_motion": "O 93%; stretches W–O"}, {"frequency_cm-1": 843, "symmetry": "A′", "area_percent_of_strongest": 3, "kinetic_energy_and_motion": "O 90%; stretches W–O"}, {"frequency_cm-1": 876, "symmetry": "A″", "area_percent_of_strongest": 8, "kinetic_energy_and_motion": "O 91%; stretches W–O"}, {"frequency_cm-1": 937, "symmetry": "A′", "area_percent_of_strongest": 100, "kinetic_energy_and_motion": "O 94%; stretches W–O"}, {"frequency_cm-1": 973, "symmetry": "A″", "area_percent_of_strongest": "<1", "kinetic_energy_and_motion": "O 97%; stretches W–O"}], "optical_modes_by_where_symmetry_allows_them": {"Raman and infrared": "28A′ + 29A″"}, "mean_electronic_permittivity": 2.99}, "structure": {"cell": {"a": 11.481, "b": 9.438, "c": 7.186, "beta": 126.06}, "sites": [["Ba", "4a", 0, 0.1181, 0], ["Ba", "4a", 0.2076, 0.3246, 0.6716], ["W", "4a", 0.3827, 0.031, 0.5483], ["O", "4a", 0.0583, 0.4077, 0.1783], ["O", "4a", 0.2833, 0.1835, 0.3929], ["O", "4a", 0.3674, 0.0607, 0.7919], ["F", "4a", 0.0022, 0.1507, 0.3785], ["F", "4a", 0.1886, 0.0834, 0.893], ["F", "4a", 0.32, 0.4628, 0.0567], ["F", "4a", 0.4619, 0.1664, 0.1905]], "relaxed_in": "r²SCAN", "starting_structure": "a calculated one from the Materials Project"}, "ground_state": {"method": "r²SCAN", "program": "dft", "energy_above_hull_meV_per_atom": 0, "magnetic_order": "none"}, "notes_on_the_results": {"notes": ["In the vibration at 937 cm⁻¹, with the largest move of an atom taken as 0.1 Å, the first-order changes of length include 0.00 to +0.11 Å for W–O (1.75 to 1.95 Å long, and changing most at 1.75) and −0.04 to 0.00 Å for Ba–O (2.83 to 3.37 Å long, and changing most at 2.99)."]}, "run_times": {"this_property": ["r²SCAN DFPT Γ-point phonons, permittivity and Born charges with their ground state (20 atoms, 32 k-points, further k-points of its own for the field's response): 57 s on 16 vCPUs (AMD EPYC).", "r²SCAN DFPT Raman tensors and χ⁽²⁾ with their ground state (20 atoms, 3×3×3 k-mesh, further k-points of its own for the field's response): 3.1 min on 16 vCPUs (AMD EPYC).", "Together these used 65 vCPU-minutes."]}}